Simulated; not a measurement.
{"formula": "ScMg2Zn3", "space_group": "P-3m1", "property": "orbital make-up of the electronic states", "method": {"name": "r²SCAN, with Löwdin's projections of the states", "program": "our DFT code", "known_error": "In our tests on 61 crystals, our DFT code and VASP agreed within 0.05 eV on a centre and 1 point on a share nine times in ten, but another choice of orbitals often changes a share by 10 to 60% of itself, and typically moves a centre by 0.1 eV, or by 0.3 for an early metal's d and 0.7 for a metal's p."}, "notes": ["Our DFT code projects the states on free atoms' orbitals, made orthogonal by Löwdin's method, and our own script averages over energy, so counts and shares are approximate.", "A shell's centre is the mean energy of the middle 80% of its filled states, over all its element's atoms, and its marks are the means around their 10% and 90% points. Its count includes its share of the bonds, so a formally empty shell has one too.", "In our tests against measurement (in arXiv:1505.05245 and arXiv:2007.11150), r²SCAN put the d states of Zn and Cd 1.6 to 3.2 eV too high.", "Energies are from the Fermi level, and states are counted down to −17 eV. A shell may have gaps between its marks, so its centre is a mean and needn't be a level. Weight in a distant band can pull a mark far out, and the centre too.", "Densities of states are of both spins, and are converged to about 5%, except beside narrow peaks and in dips. Those at the Fermi level are averaged over about 0.1 eV, so beside a steep edge they take in its tail.", "The d shell of Sc is wide enough to take in part of the neighbours' states, so its weight in the filled states and at the Fermi level can be too high."], "caution": "Some of these results are doubtful; see the notes after them.", "structure": {"cell": {"a": 4.608, "c": 11.396}, "sites": [["Sc", "2d", "1/3", "2/3", 0.1607], ["Mg", "1a", 0, 0, 0], ["Mg", "1b", 0, 0, 0.5], ["Mg", "2d", "1/3", "2/3", 0.6667], ["Zn", "2c", 0, 0, 0.2508], ["Zn", "2d", "1/3", "2/3", 0.4114], ["Zn", "2d", "1/3", "2/3", 0.915]], "relaxed_in": "r²SCAN", "starting_structure": "a calculated one from the Alexandria database"}, "values": {"filled_shells": {"Sc 3d": {"electrons_per_atom": 2.5, "centre_eV": -1.72, "lower_mark_eV": -4.9, "upper_mark_eV": -0.3}, "Zn 3d": {"electrons_per_atom": 10.0, "centre_eV": -7.58, "lower_mark_eV": -7.8, "upper_mark_eV": -7.4}}, "states_at_the_fermi_level_per_eV_per_atom": 0.33, "mean_states_per_eV_per_atom_in_ranges_from_the_fermi_level": {"−1.5 to 0 eV": 0.41, "−0.3 to 0 eV": 0.3, "0 to 0.3 eV": 0.31, "0 to 1.5 eV": 0.38}, "shares_at_the_fermi_level_percent": {"Sc 3d": 37, "Zn 3d": 1, "the rest": 62}, "states_at_the_fermi_level_per_eV_per_atom_of_its_element": {"Sc 3d": 0.73, "Zn 3d": 0.006}}, "ground_state": {"method": "r²SCAN", "program": "our DFT code", "energy_above_hull_meV_per_atom": 23, "magnetic_order": "none"}, "notes_on_the_results": {"notes": ["Within 1.5 eV of the Fermi level the density of states, per eV and atom and averaged over about 0.1 eV, is highest (0.76) at the upper end of that range. Within 1.5 eV of the Fermi level it is lowest (0.30) at −0.20 eV.", "The rest of the states lies in shells that aren't named, such as most elements' outer s, or in no orbital, as between the atoms. At the Fermi level it is so large that the named shells are a poor description. Most metals' empty p shells aren't projected on, so their neighbours' counts and shares take in part of that weight."]}, "run_times": {"this_property": ["Our DFT code, r²SCAN single point with density of states (12 atoms, 243 k-points, 1,734-point k-mesh for the density of states): 19 s on 16 vCPUs (AMD EPYC)."]}}